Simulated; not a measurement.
{"formula": "BaCoO3", "space_group": "P6_3/mmc", "property": "electric field gradients and quadrupole couplings", "method": {"name": "r²SCAN+U (U = 2.3 eV on Co)", "program": "dft", "known_error": "In our tests on 74 crystals, none a known magnet or with a U, 83 quadrupole couplings lay typically 10% from the measured ones, but small ones can be far off, and in four salts with nearly degenerate d orbitals Fe's Mössbauer splittings were mostly 1.6 to 3 times too large."}, "notes": ["The gradients are for atoms at rest. Vzz is the tensor's principal value of largest size. A coupling is the size of eQVzz/h, for the isotope's tabulated quadrupole moment Q (Stone, IAEA, INDC(NDS)-0833, 2021).", "The remaining notes are on the crystal's structure and ground state.", "In our tests on oxides, the gap in r²SCAN with a U missed measured ones by 0.5 eV on average, and was about as often too wide as too narrow.", "r²SCAN+U can choose the wrong magnetic order, or give one to a crystal that really has none."], "caution": "Some of these results are doubtful; see the notes after them.", "structure": {"cell": {"a": 5.668, "c": 4.76}, "sites": [["Ba", "2c", "1/3", "2/3", 0.25], ["Co", "2a", 0, 0, 0], ["O", "6h", 0.8523, 0.7046, 0.25]], "relaxed_in": "r²SCAN+U (U = 2.3 eV on Co)", "starting_structure": "a calculated one from the Materials Project"}, "values": {"sites": {"Ba": {"Vzz_1e21_V_per_m2": 11.7, "asymmetry": 0.21, "isotope": "137Ba", "quadrupole_coupling_size_MHz": 67.0, "highest_NQR_line_MHz": 33.7}, "Co": {"Vzz_1e21_V_per_m2": -12.7, "asymmetry": 0.94, "Vzz_axis": "at right angles to c", "isotope": "59Co", "quadrupole_coupling_size_MHz": 129, "highest_NQR_line_MHz": 24.9}, "O": {"Vzz_1e21_V_per_m2": -12.6, "asymmetry": 0.21, "isotope": "17O", "quadrupole_coupling_size_MHz": 7.79, "highest_NQR_line_MHz": 2.32}}}, "ground_state": {"method": "r²SCAN+U", "program": "dft", "energy_above_hull_meV_per_atom": 0, "magnetic_order": "ferromagnetic", "kind_of_order_is_decided_in_this_method": false}, "notes_on_the_results": {"notes": ["By Löwdin's projections, Co's d orbitals hold 7.13 electrons, and dxy + dx²−y² − (dxz + dyz)/2 − dz² is −0.43, with z along the axis of Vzz. These counts move charge from anions to cations, so they compare only between sites with like neighbours, and to about 0.03 electron. A positive imbalance makes Vzz more positive, but uneven p orbitals, which aren't counted, often outweigh it.", "The gradients are those of the magnetic state, whose order, uneven filling of the orbitals or slight distortion can give a site a gradient or an asymmetry that the structure's symmetry forbids. Where it makes a site's atoms differ, the largest is given. Vzz runs from −12.6 to −9.7 at O. An NQR line leaves out the hyperfine field of that order, which would split it.", "Where the asymmetry is near 1, Vzz's sign and axis say little.", "The remaining notes are on the crystal's structure and ground state.", "The magnetic order is undecided, since the lowest states are too close to rank with confidence.", "The gap depends on the order: in r²SCAN+U and on the same k-points, another state, with opposed spins and no net moment, has a gap that is 0.05 eV wider.", "The electrons with a U may settle in several states, and this is the lowest that a search found in this cell."]}, "run_times": {"this_property": ["r²SCAN+U single point with electric field gradients (10 atoms, 300 k-points, spin-polarised): 32 s on 4 vCPUs (AMD EPYC).", "r²SCAN+U single point (10 atoms, 300 k-points, spin-polarised): 36 s on 4 vCPUs (AMD EPYC).", "Together these used 4.5 vCPU-minutes."]}}